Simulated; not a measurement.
{"formula": "Ba2(BO3)Br", "space_group": "P-3m1", "property": "point defect", "of": {"defect": "Ba vacancy", "site": ["Ba", "2d", "1/3", "2/3", 0.0733]}, "method": {"name": "r²SCAN supercell at one k-point, searched from several starting structures in PBEsol, corrected for its size, and set against HSE06's band edges", "program": "VASP 6.6.1, with our DFT code for the band edges and the permittivity, and pydefect 0.10.1 for the correction", "known_error": "This sort of defect wasn't checked systematically, but donors' levels deeper than 0.1 eV were 0.4 eV from measured ones on average, and anion vacancies' 0.6 eV, and localised holes were up to 0.8 eV too deep; formation energies were 0.5 eV off for Schottky and Frenkel pairs, nearly all in halides, and a like calculation of neutral oxygen vacancies was 0.8 eV off."}, "notes": ["At a charge of 0 or above, the vacancy's holes can bond the anions around it in many ways. So further starting structures brought those anions together, or moved one towards the empty site. The most promising new structures, if any, were also relaxed in r²SCAN, and count where it finds them clearly lower. A still lower one isn't ruled out.", "The remaining notes are on the crystal's structure and ground state.", "The gap in r²SCAN is typically 20 to 30% too narrow, by our tests."], "caution": "Some of these results are doubtful; see the notes after them.", "values": {"host_band_gap_eV": 4.89, "stable_charges": [0, -1, -2], "further_charges_may_be_stable": true, "transition_levels": [{"charges": "0/-1", "above_valence_band_eV": null, "below_conduction_band_eV": null}, {"charges": "-1/-2", "above_valence_band_eV": 1.49, "below_conduction_band_eV": 3.39, "kind": "hole localised at the defect"}], "formation_energy_with_fermi_level_at_valence_band_top_eV": {"0": null, "-1": 3.17, "-2": 4.66}, "formation_energy_with_fermi_level_in_mid_gap_eV": -0.23, "growth_for_these_energies": {"favours_the_defect": "most", "chemical_potentials_from_elements_at_0_K_eV": {"Ba": -5.61}, "in_equilibrium_with": ["Br₂ gas at 1000 K and 1 bar", "O₂ gas at 1000 K and 1 bar", "solid Ba₂B₅O₉Br from the Materials Project"]}, "opposite_growth": {"chemical_potentials_from_elements_at_0_K_eV": {"Ba": -0.27}, "in_equilibrium_with": ["solid BaB₆ from the Materials Project", "solid BaO from the Materials Project", "solid Ba₂OBr₂ from the Materials Project"], "adds_to_formation_energy_eV": 5.33}, "unpaired_electrons": {"-1": 1, "-2": 0}, "capture_of_a_carrier": {"charge_before": -1, "captures": "electron", "zero_phonon_line_eV": 3.39, "relaxation_energy_eV": 1.15, "mean_phonon_energy_meV": 71, "huang_rhys_factor": 16.1, "classical_barrier_to_nonradiative_capture_eV": 1.09, "emission_peak_if_radiative_eV": 2.24, "emission_width_at_300_K_eV": 0.72}}, "structure": {"cell": {"a": 5.527, "c": 11.089}, "sites": [["Ba", "2d", "1/3", "2/3", 0.0733], ["Ba", "2d", "1/3", "2/3", 0.7019], ["B", "2c", 0, 0, 0.1322], ["O", "6i", 0.1449, 0.8551, 0.8681], ["Br", "2d", "1/3", "2/3", 0.3874]], "relaxed_in": "r²SCAN", "starting_structure": "a calculated one from the Open Quantum Materials Database"}, "ground_state": {"method": "r²SCAN", "program": "our DFT code", "energy_above_hull_meV_per_atom": 0, "magnetic_order": "none"}, "notes_on_the_results": {"notes": ["Charges from +2 to −2 were calculated, in a supercell of 56 atoms whose images lie 11.1 Å apart. There, at one mean-value k-point, away from Γ, VASP relaxed 27 defect structures with PBEsol, and then, with r²SCAN, the best at each charge that the defect held. A relaxation stops, often at its first step in the second functional, once it is predicted to gain under 4 meV more in the first or 8 meV in the second, and that gain is counted. One that runs out of steps may have up to 50 meV left. The size correction (after Kumagai and Oba) uses a static permittivity of 7.5 to 9.5 by axis. Of two sites it is on the one that is lowest at a charge of −2, by 0.50 eV in PBEsol. Its other charges were started only there, and on another site its levels may differ.", "Aligned by the mean electrostatic potential, HSE06's valence-band top lies 0.78 eV below r²SCAN's, and its conduction-band bottom 0.21 eV above r²SCAN's, whose gap is 3.89 eV with the supercell's settings. Unless it is said below, a deep level stays put while those edges move, so its depth changes by that edge's shift.", "The level (0/−1) isn't given: a further hole may well be held like the one before it, but this method can't show how deeply. At the level (−1/−2) the hole is localised on a pair of O that were 2.38 Å apart. Its energy is taken from the orbital that it empties, in the distorted cell with that orbital filled, since r²SCAN would spread it out, and moves with the valence-band top from r²SCAN to HSE06. It isn't known whether the defect can turn positive.", "At a charge of −2, its 9 nearest O (at first 2.85 to 2.90 Å away) move about 0.15 Å outwards, and its 3 nearest B (at first 3.26 Å away) move about 0.05 Å outwards. At a charge of −1 the defect has the localised hole. It is shared by two O, which close from 2.38 to 2.23 Å and hold 50% and 33% of its orbital.", "At a charge of −1 the defect can capture an electron from the conduction-band bottom, which frees 3.39 eV. The atoms then move, by 3.9 amu^½ Å in mass-weighted distance, and give 1.15 eV to phonons, so the emission peaks at 2.24 eV. Of that relaxation, 0.42 eV is the correction for the cell's size, mostly for the ions' polarisation beyond it. The motion and its forces are only those within the cell. By the forces that set off that motion, the phonons' mean energy is 71 meV, and so the Huang–Rhys factor is 16. That makes the band 0.68 eV wide at half its height in the cold, and 0.72 eV at 300 K. The two states' parabolas cross 1.1 eV up, which is the classical barrier to capture without light. Any error in HSE06's gap passes into these energies. Stiff modes rule the phonons' mean energy, so the Huang–Rhys factor is a lower bound. In our tests in GaN, this method's emission peaks were 0.15 to 0.9 eV too low.", "These further numbers aren't settled. By r²SCAN's own states, at 0 and −2, without the trapped one, (0/−2) lies 0.45 eV above the valence-band top.", "By this method a hole also traps itself in the perfect crystal, by 0.50 eV, so no more than the rest of its depth binds it to the defect.", "These numbers aren't settled, and are only for information. With the Fermi level at the valence-band top, the formation energy came out at 2.92 eV or less at a charge of 0. A bound isn't a run's energy, but that of the next charge with a weakly bound carrier added.", "Br₂ and O₂ are taken as no richer than at 1000 K and 1 bar, and all else is at 0 K. With the Fermi level less than 2.56 eV below the conduction-band bottom its energy is below zero, so it would form until it had pushed the Fermi level back.", "HSE06 often makes so wide a gap too narrow, by a few tenths of an eV or, in the widest, by over 2 eV, so levels may lie further from one edge or both than is given, and one just inside the true gap may be missed. The edges' error also passes into the formation energies of charged states, and of those with a shallow or localised carrier."]}, "run_times": {"this_property": ["Our DFT code, r²SCAN single point (14 atoms, 36 k-points): 6 s on 4 vCPUs (Intel Xeon).", "Our DFT code, HSE06 single point with band energies (14 atoms, 36 k-points, bands at 1 k-point): 27 s on 16 vCPUs (Intel Xeon).", "Our DFT code, r²SCAN single point with band energies (14 atoms, 81 k-points, bands at 4 k-points): 6 s on 4 vCPUs (Intel Xeon).", "Our DFT code, r²SCAN DFPT Γ-point phonons, permittivity and Born charges with their ground state (14 atoms, 36 k-points, further k-points of its own for the field's response): 22 s on 16 vCPUs (AMD EPYC).", "pydefect, finite-size charge corrections, 28 runs: 2 to 4 s each on 4 vCPUs, summing to 69 s.", "Its runs, timed or not, include those on the perfect crystal, and any on an element, but not those behind its hull of competing phases."]}}